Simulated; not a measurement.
{"property": "core-level binding energies and their shifts (XPS)", "surface": "bare cubic TaN(100), distorted", "species": "GeCl4 (germanium tetrachloride), after a reaction on the surface. It is split into Cl2Ge (bonded to the surface's Ta) and 2 × Cl (bonded to the surface's Ta). Within the adsorbate 2 Ge–Cl bonds opened.", "structure_from": "r²SCAN+rVV10 in our DFT code relaxed it, after a search with a learned potential. That search was for the whole adsorbate and met this product on the way, so other products may lie lower, and the barrier to it wasn't calculated. In that functional it lies at -6.59 eV from the clean slab and the free adsorbate.", "series": ["Core levels of the products of the adsorption of the compounds MCl4 on bare cubic TaN(100), distorted, changing the central atom M"], "slab": "The slab was cut from the bulk crystal, with 3 atomic layers. The lowest is held at the bulk's places. The best arrangements from annealing with the learned potential PET-MAD-S were at most 0.01 eV lower in DFT. Here its cell has 48 Ta, 48 N, Ge and 4 Cl in all, on 1.54 nm², which makes 0.65 of the added species per nm². Real cubic TaN has vacancies. This perfect, thin slab distorts, which lifts one top N in four and lowers the energy by about 0.17 eV for each top Ta. That pattern is this cell's, not a measured one, and an adsorbate can change it. The clean face is metastable, as a rearranged form of a slab of 64 atoms lies about 0.9 eV lower in r²SCAN+rVV10.", "definition": "A binding energy is the energy that takes one electron out of that atom's core shell, with the other electrons relaxed and the nuclei held, as in the main line of an X-ray photoelectron spectrum (XPS). It counts from the Fermi level. For a shift from a gas, the clean face's work function is added. A shift is this line less the other, so that a positive one is a higher binding energy. Its initial-state part is the change in the depth of the shell's Kohn–Sham level without a hole, and its final-state part is the rest, which is negative where the hole is better screened. Satellites, multiplets and vibrations are left out.", "method": "Plane-wave PAW DFT in VASP 6.6.1, in r²SCAN, RPBE and PBEsol, all on that one structure, with a cutoff of 450 eV, real-space projectors, Gaussian smearing of 0.15 eV, a Γ-centred 3×3 mesh, and the Coulomb kernel cut off across the vacuum. The PAW files are Ta_pv, N_GW, Ge_d and Cl_GW. Each energy is the difference of two self-consistent total energies, with and without the hole (ΔSCF). The hole is spherical and has no spin, and the rest of the core is frozen. The runs have no spin. The electron goes to the Fermi level. Our own classical correction, for a charge and its mirror image with the calculated dipole, takes out the repulsion of the hole's periodic images. Ge's 3d shell is in the valence, so a hole in its 3p shell stands in for one in 3d. Charges are Bader's, from critic2, and count the hole's own. They're only a rough guide to a shift, since a hole makes its atom's basin swell, and the border between two atoms of one element moves easily. So a species' gain of Bader electrons overstates what the hole draws from the slab, most of all where its atom is bonded to the surface. A bond here is a distance within about 0.4 Å of the sum of two covalent radii.", "scale": "The calculation gives only differences, so each functional is made to match one measured line of each element, which no shift depends on: Ge 3d5/2 at 36.85 eV in GeH4 gas (our estimate from the unresolved doublet's 36.9 eV in Perry and Jolly, 1973, on a later calibration); Cl 2p3/2 at 207.39 eV in HCl gas (as given by Beach, 1985); Ta 4f7/2 at 21.6 eV from the Fermi level in tantalum (as given by the X-Ray Data Booklet); N 1s at 405.52 eV in NH3 gas (as given by Jana and Herbert, 2023).", "known_errors": "Our lab check was on faces of metals, clean and with atoms or small molecules. r²SCAN missed 19 measured shifts of the substrate's own top atoms by 0.07 eV on average, or 20% of their mean size (RPBE by 0.06 eV and PBEsol by 0.06 eV), and by 0.1 at most, and had the right sign in 15 of the 15 of 0.2 eV or more. It missed 34 binding energies by 0.20 eV on average, or 0.05% (RPBE by 0.26 eV and PBEsol by 0.27 eV), and by 0.7 at most. In a change of those from one species or surface to another it missed by 0.29 eV, or 23% of the changes' mean size. That met our own marks. It had no case like this one, with such a species on this sort of substrate, so these values' errors may be larger. The scale of Ta is set in a metallic crystal, and carries over to other materials less well. On such scales r²SCAN's binding energies of gases were off from measurements by -0.1 to +0.1 eV for Sn, -1.2 to -0.3 eV for Ti, -1.1 to -0.3 eV for Cr, +0.3 to +0.4 eV for Fe and +0.2 to +0.9 eV for Co (at most 0.3%), and no other element was tested. A distance between such a line and another element's has that error too, and shifts between like compounds should be surer. On the molecules by which we chose the PAW files, r²SCAN's shifts differed on average from those of all-electron PySCF, whose whole core relaxes, by 0.04 eV for Ge (1%; 5 molecules; 0.10 eV in the final-state part alone), 0.09 eV for Cl (3%; 7 molecules; 0.03 eV in the final-state part alone), 0.19 eV for Ta (6%; 3 molecules; 0.07 eV in the final-state part alone) and 0.04 eV for N (1%; 8 molecules; 0.02 eV in the final-state part alone). In tests on Al, Cu or Ru, a line moved by 0.02 eV on average and 0.07 at most with the holes twice as far apart, at the same coverage (6 holes, in PBEsol); by 0.01 eV on average and 0.02 at most with a finer k-mesh (6 holes, in PBEsol); by 0.04 eV on average and 0.14 at most with a cutoff of 600 eV and exact projectors (6 holes, in r²SCAN). At the top of a tall species the holes' distance moved one by 0.11 eV. No thicker slab of a metal was tested. No shift of a surface species from a free molecule was checked against measurements, and such a one also has the error of the face's vacuum level. The lines are for this coverage, and include the field of the species in the other cells. In three PBEsol tests outside metals, a quarter of the coverage moved a line by 0.14 to 0.37 eV, or 14 to 27% of the species' change to the vacuum level. A line also depends on its structure: bonds 0.02 Å shorter moved one molecule's Hf 4f by 0.22 eV.", "substrate": {"about": "Its own lines are of a hole in a supercell of 128 atoms of the bulk crystal, at the slab's calculated lattice. The scales' crystals have lattices of their own, so even a pure metal's line can differ a little from the one that sets its scale.", "doubt": "Ta's levels in the clean slab's middle lie 0.8 eV higher than the bulk's, from the Fermi level in r²SCAN. So the slab is probably too thin, or too distorted, and its lines and shifts may be off by as much.", "binding_energy_eV": {"Ta 4f7/2": {"r²SCAN": 24.02, "RPBE": 23.92, "PBEsol": 23.89}, "N 1s": {"r²SCAN": 398.42, "RPBE": 398.45, "PBEsol": 398.64}}, "clean_face's_work_function_eV": {"r²SCAN": 3.28, "RPBE": 3.18, "PBEsol": 3.49}, "work_function_with_the_species_in_r²SCAN_eV": 4.5}, "lines": [{"line": "Ge 3d5/2", "atom": "Ge1", "which_is": "Ge in Cl2Ge, bonded to 2 Cl, and to Ta of the surface", "atoms_like_it_with_itself": 1, "bond_lengths_ang": {"Cl": [2.55, 2.59], "surface Ta": [2.74]}, "height_over_the_clean_face's_outermost_heavy_atom_ang": 2.1, "binding_energy_eV": {"r²SCAN": 29.5, "RPBE": 29.58, "PBEsol": 29.54}, "shifts": [{"from": "free GeCl4's Ge bonded to 4 Cl", "eV": {"r²SCAN": -6.64, "RPBE": -6.46, "PBEsol": -6.22}, "initial-state_part_in_r²SCAN_eV": -3.85, "final-state_part_in_r²SCAN_eV": -2.79}], "in_r²SCAN": {"bader_charge_without_and_with_the_hole_e": [0.46, 0.34], "species'_gain_of_bader_electrons_with_the_hole": 0.98, "correction_for_the_hole's_images_already_included_eV": 0.0}}, {"line": "Cl 2p3/2", "atom": "Cl2", "which_is": "Cl, bonded to Ta of the surface", "atoms_like_it_with_itself": 2, "bond_lengths_ang": {"surface Ta": [2.39]}, "height_over_the_clean_face's_outermost_heavy_atom_ang": 1.8, "binding_energy_eV": {"r²SCAN": 198.36, "RPBE": 198.39, "PBEsol": 198.36}, "shifts": [{"from": "free GeCl4's Cl bonded to Ge", "eV": {"r²SCAN": -4.88, "RPBE": -4.84, "PBEsol": -4.66}, "initial-state_part_in_r²SCAN_eV": -2.55, "final-state_part_in_r²SCAN_eV": -2.33}], "in_r²SCAN": {"bader_charge_without_and_with_the_hole_e": [-0.65, 0.0], "species'_gain_of_bader_electrons_with_the_hole": 0.48, "correction_for_the_hole's_images_already_included_eV": -0.02}}, {"line": "Cl 2p3/2", "atom": "Cl3", "which_is": "Cl in Cl2Ge, bonded to Ge, and to Ta of the surface", "atoms_like_it_with_itself": 2, "bond_lengths_ang": {"Ge": [2.59], "surface Ta": [2.49]}, "height_over_the_clean_face's_outermost_heavy_atom_ang": 1.9, "binding_energy_eV": {"r²SCAN": 198.9, "RPBE": 198.92, "PBEsol": 198.91}, "shifts": [{"from": "free GeCl4's Cl bonded to Ge", "eV": {"r²SCAN": -4.34, "RPBE": -4.31, "PBEsol": -4.11}, "initial-state_part_in_r²SCAN_eV": -1.84, "final-state_part_in_r²SCAN_eV": -2.5}], "in_r²SCAN": {"bader_charge_without_and_with_the_hole_e": [-0.63, -0.02], "species'_gain_of_bader_electrons_with_the_hole": 0.56, "range_of_the_like_atoms'_initial-state_shifts_from_this_one_eV": [0.0, 0.07], "correction_for_the_hole's_images_already_included_eV": -0.01}}, {"line": "Ta 4f7/2", "atom": "Ta4", "which_is": "surface Ta bonded to 5 N, and to Cl of the species", "atoms_like_it_with_itself": 4, "bond_lengths_ang": {"N": [2.16, 2.2, 2.23, 2.28, 2.31], "species Cl": [2.4]}, "height_over_the_clean_face's_outermost_heavy_atom_ang": -0.5, "binding_energy_eV": {"r²SCAN": 24.09, "RPBE": 23.92, "PBEsol": 23.88}, "shifts": [{"from": "the substrate's own line", "eV": {"r²SCAN": 0.07, "RPBE": 0.01, "PBEsol": -0.01}, "initial-state_part_in_r²SCAN_eV": -0.03, "final-state_part_in_r²SCAN_eV": 0.1}], "in_r²SCAN": {"bader_charge_without_and_with_the_hole_e": [2.02, 1.51], "range_of_the_like_atoms'_initial-state_shifts_from_this_one_eV": [-0.01, 0.15], "correction_for_the_hole's_images_already_included_eV": 0.0}}, {"line": "Ta 4f7/2", "atom": "Ta5", "which_is": "surface Ta bonded to 5 N, and to Ge of the species", "atoms_like_it_with_itself": 1, "bond_lengths_ang": {"N": [2.18, 2.19, 2.23, 2.29, 2.3], "species Ge": [2.74]}, "height_over_the_clean_face's_outermost_heavy_atom_ang": -0.6, "binding_energy_eV": {"r²SCAN": 23.48, "RPBE": 23.34, "PBEsol": 23.3}, "shifts": [{"from": "the substrate's own line", "eV": {"r²SCAN": -0.54, "RPBE": -0.58, "PBEsol": -0.59}, "initial-state_part_in_r²SCAN_eV": -0.66, "final-state_part_in_r²SCAN_eV": 0.12}], "in_r²SCAN": {"bader_charge_without_and_with_the_hole_e": [1.72, 1.18], "correction_for_the_hole's_images_already_included_eV": 0.0}}], "agreement_of_the_functionals": {"shifts_whose_sign_they_agree_on": 4, "shifts_whose_sign_they_disagree_on": 0, "other_shifts_within_0.1_eV_of_zero_in_one_or_more": 1, "their_mean_span": "0.20 eV, or 6% of the shifts' mean size"}, "clean_face's_top_atoms'_binding_energies_in_r²SCAN_eV": ["Ta bonded to 5 N, 0.7 Å deep: 23.85"], "structure": {"about": "In Å, with z along the outward normal. The atoms with lines are numbered, and the rest of the species and the slab's nearest atoms follow.", "cell_ang": [[12.409, 0.0, 0.0], [0.0, 12.409, 0.0], [0.0, 0.0, 18.0]], "atoms": ["Ge1 0.00 0.00 0.00", "Cl2 -3.49 -0.39 -0.28", "Cl3 -0.04 2.58 -0.23", "Ta4 -0.35 -3.48 -2.65", "Ta5 -0.32 -0.21 -2.72", "Cl 2.53 -0.26 -0.24", "Cl -0.11 -3.41 -0.27", "N -1.75 -1.84 -2.57", "N -1.90 1.29 -2.47", "N -1.93 -4.98 -2.38", "N 1.32 -4.96 -2.73", "N 1.34 1.29 -2.77", "N -0.25 -3.22 -4.92", "N 1.28 -1.85 -2.75", "N -0.28 -0.44 -5.00", "Ta -3.30 -0.30 -2.67", "Ta -0.33 2.75 -2.69", "Ta 2.92 -0.35 -2.70", "Ta -1.68 1.25 -4.73", "Ta -1.68 -4.93 -4.76", "Ta -0.35 -6.40 -2.81", "Ta -3.27 -3.37 -2.83", "Ta 1.12 1.26 -4.91", "Ta 1.11 -4.95 -4.92", "Ta -1.95 -1.83 -4.81", "N -4.92 -1.87 -2.72", "Ta 1.44 -1.82 -4.92", "Ta 2.93 -3.29 -2.82", "N 4.48 -1.85 -2.36", "N -4.96 1.29 -2.71", "N 4.38 1.31 -2.49"]}, "run_times": ["the ground state of a slab in VASP, in PBEsol and then RPBE and then r²SCAN (101 atoms): 2,250 s on 16 vCPUs (AMD EPYC).", "a core hole of a slab in VASP, in PBEsol and then RPBE and then r²SCAN, 5 runs (101 atoms): 1,626 to 2,934 s each on 16 vCPUs (AMD EPYC, Intel Xeon)."]}